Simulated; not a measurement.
{"formula": "Ba2Bi2O7", "space_group": "Imma", "property": "point defect", "of": {"defect": "F on O's site", "site": ["O", "8h", 0, 0.0915, 0.2851]}, "method": {"name": "HSE06 supercell at one k-point, with the atoms held where r²SCAN left them after a search in PBEsol, and corrected for its size", "program": "VASP 6.6.1, with our DFT code for the band gap and the permittivities, and pydefect 0.10.1 for the correction"}, "notes": ["Only the nearest neighbours are listed, so longer bonds may be left out."], "caution": "Some of these results are doubtful; see the notes after them.", "structure": {"cell": {"a": 8.011, "b": 11.038, "c": 8.175}, "sites": [["Ba", "4a", 0, 0, 0], ["Ba", "4c", 0.25, 0.25, 0.25], ["Bi", "4b", 0, 0, 0.5], ["Bi", "4d", 0.25, 0.25, 0.75], ["O", "4e", 0, 0.25, 0.8512], ["O", "8h", 0, 0.0915, 0.2851], ["O", "16j", 0.204, 0.1192, 0.5673]], "relaxed_in": "r²SCAN", "starting_structure": "a guess, made by putting other elements into another crystal's structure, and relaxing or resizing it with learned potentials"}, "values": {"host_band_gap_eV": 1.43, "stable_charges": [1, 0], "further_charges_may_be_stable": true, "transition_levels": [{"charges": "+1/0", "above_valence_band_eV": null, "below_conduction_band_eV": null}]}, "ground_state": {"method": "r²SCAN", "program": "our DFT code", "energy_above_hull_meV_per_atom": 0, "magnetic_order": "none"}, "notes_on_the_results": {"notes": ["Charges from +1 to −1 were calculated, in a supercell of 88 atoms whose images lie 11.4 Å apart. There, at one mean-value k-point, away from Γ, VASP relaxed eleven defect structures with PBEsol, and then, with r²SCAN, the best at each charge that the defect held. A relaxation stops, often at its first step in the second functional, once it is predicted to gain under 4 meV more in the first or 8 meV in the second, and that gain is counted. One that runs out of steps may have up to 50 meV left. The size correction (after Kumagai and Oba) uses a static permittivity of 16.5 to 19.4 by axis. Of three sites it is on the one that is lowest at a charge of +1, by 0.35 and 0.47 eV in PBEsol. Its other charges were started only there, and on another site its levels may differ.", "VASP then ran HSE06 on two of the defect's structures and on the perfect cell, with the atoms held. Those are the states that were stable in r²SCAN or might become so, and the hybrid hasn't tested any other charge. The valence-band top is the perfect cell's highest level, moved by r²SCAN's step from its k-point to the true top, and the gap of 1.4 eV is HSE06's by our DFT code. These values leave out spin–orbit coupling, which widens the ground state's gap by 0.03 eV.", "As the Fermi level rises through the gap, the defect's charge goes from +1 to 0. (+1/0) isn't settled: at a charge of 0, not every starting structure settled in the search for a distortion that traps its electron. It isn't known whether the defect can turn negative.", "Counting from the valence-band top, the study from r²SCAN's energies, in the same gap, has (+1/0) not settled.", "At a charge of +1, it has 1 Bi at 2.25 Å and 3 Ba at 2.58 to 2.69 Å, where O had 1 Bi at 2.03 Å and 3 Ba at 2.54 to 2.67 Å.", "In HSE06 some of the charge is in a band at a charge of 0, so that state is left out.", "At a charge of −1 the extra electrons spread widely from each of the search's usual starting structures that settled in PBEsol, whose conduction band lies too low. So three distorted starting structures were relaxed again at a k-point where that band lies 0.56 eV higher. None gave a settled structure with those electrons localised in the gap. A DX centre isn't ruled out.", "These further numbers aren't settled. A state at a charge of 0 isn't counted, since some of the charge is in a band. If it is counted, then by HSE06's own states, at +1 and 0, (+1/0) lies 0.11 eV inside the conduction band. The energy of so spread an electron depends on the cell. At its one k-point, the perfect crystal's lowest empty level lies 0.42 eV above the conduction-band bottom, and the electron gains up to 0.09 eV by exchange with itself.", "The remaining notes are on the crystal's structure and ground state.", "At its size, the gap in r²SCAN is typically 20 to 40% too narrow, by our tests, and can be under half the real one."], "on_the_method": {"known_error": "Twenty donors' levels were 0.13 eV from measured ones on average, but the eight deeper than 0.1 eV were 0.3 off and the worst 1.2."}}, "run_times": {"this_property": ["Our DFT code, r²SCAN single point (22 atoms, 3×3×3 k-mesh): 15 s on 4 vCPUs (AMD EPYC).", "Our DFT code, HSE06 single point with band energies (22 atoms, 48 k-points, bands at 3 k-points): 19 min on 16 vCPUs (AMD EPYC).", "Our DFT code, r²SCAN single point with band energies (22 atoms, 4×4×4 k-mesh, bands at 4 k-points): 18 s on 4 vCPUs (AMD EPYC).", "Our DFT code, r²SCAN DFPT Γ-point phonons, permittivity and Born charges with their ground state (22 atoms, 4×4×4 k-mesh, further k-points of its own for the field's response): 2.5 min on 16 vCPUs (AMD EPYC).", "pydefect, finite-size charge corrections, 11 runs: 2 to 3 s each on 4 vCPUs, summing to 32 s.", "Its runs, timed or not, include those on the perfect crystal, and the semilocal search for the defect's structures."]}}